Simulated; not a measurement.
{"formula": "KLuS2", "space_group": "R-3m", "property": "effective masses", "method": {"name": "r²SCAN without spin–orbit coupling or phonons, as the bare bands' conductivity masses, averaged over each edge's carriers at 300 K", "program": "The DFT code and BoltzTraP2 26.3.1", "known_error": "In our tests against HSE06 with spin–orbit coupling, r²SCAN's mean masses were 8% off for the electrons of 12 semiconductors and 13% off for the holes of nine, which were mostly too light."}, "notes": ["A carrier's mass is the harmonic mean over directions.", "The distance to the next band is the least at one k-point, among the states within 0.1 eV of the edge.", "Spin–orbit coupling splits a degenerate valence top, and can make the holes' density-of-states mass lighter.", "Coordinates of k are in the reciprocal axes of the conventional cell.", "The remaining notes are on the crystal's structure and ground state.", "The gap in r²SCAN is typically 20 to 30% too narrow, by our tests."], "values": {"electron_mass_mₑ": 0.54, "electron_masses_by_direction_mₑ": {"in the ab plane": 0.47, "along c": 0.73}, "electron_density_of_states_mass_mₑ": 1.4, "effective_density_of_conduction_states_at_300_K_per_cm3": 4.1e+19, "conduction_bottom_at": "zone-boundary point k = (0, 0.5, 1)", "distance_to_the_next_conduction_band_eV": 2.6, "hole_mass_mₑ": 0.81, "hole_masses_by_direction_mₑ": {"in the ab plane": 0.57, "along c": 4.3}, "hole_density_of_states_mass_mₑ": 1.7, "effective_density_of_valence_states_at_300_K_per_cm3": 5.4e+19, "valence_top_at": "Γ", "distance_to_the_next_valence_band_eV": 0.0}, "structure": {"cell": {"a": 3.952, "c": 21.904}, "sites": [["K", "3a", 0, 0, 0], ["Lu", "3b", 0, 0, 0.5], ["S", "6c", 0, 0, 0.2331]], "relaxed_in": "r²SCAN", "starting_structure": "a measured one from the Crystallography Open Database"}, "ground_state": {"method": "r²SCAN", "program": "dft", "energy_above_hull_meV_per_atom": 0, "magnetic_order": "none"}, "notes_on_the_results": {"notes": ["Two bands meet at the valence top."]}, "run_times": {"this_property": ["r²SCAN single point with band energies, 6 runs (4 atoms, 108 k-points): from 7 s (bands at 66 k-points) to 12 s (bands at 214 k-points) on 4 vCPUs (AMD EPYC), summing to 53 s.", "BoltzTraP2, band interpolation and Boltzmann transport (4 atoms, 4 bands, 776 irreducible k-points): 49 s on 4 vCPUs (Intel Xeon).", "Together these used 6.8 vCPU-minutes."]}}